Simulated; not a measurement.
{"formula": "Cs2RbMn3Cl9", "space_group": "R-3m", "property": "magnetic ground state among collinear orders", "method": {"name": "r²SCAN+U+rVV10 (U = 1.7 eV on Mn)", "program": "dft", "known_error": "On oxides and halides with a U in our tests, it told rightly whether a magnet has a net moment or is an antiferromagnet in 158 of 184, missed measured ordered moments by 0.3 μB on average, and gave an order to 10 of 11 that really have none. Its competing phases and elements may have used any of our builds. Put on one zero, their energies agreed within 0.13 meV per atom in nine of ten, but about one magnetic run in fifty ended in another state."}, "notes": ["The moments are spins alone, and a site's is that within a sphere whose radius is about 0.4 of its atom's shortest bond.", "A label such as Mn1 counts that element's sites, in the structure's order.", "In our tests on five chlorides and bromides, the gap in r²SCAN with a U was up to 1.5 eV too narrow."], "caution": "Some of these results are doubtful; see the notes after them.", "structure": {"cell": {"a": 7.182, "c": 27.098}, "sites": [["Cs", "6c", 0, 0, 0.22], ["Rb", "3a", 0, 0, 0], ["Mn", "3b", 0, 0, 0.5], ["Mn", "6c", 0, 0, 0.3849], ["Cl", "9e", 0.5, 0, 0], ["Cl", "18h", 0.1612, 0.8388, 0.5572]], "relaxed_in": "r²SCAN+U+rVV10 (U = 1.7 eV on Mn)", "starting_structure": "a calculated one, made by putting other elements into a structure from the Materials Project or the Crystallography Open Database and relaxing it with the learned potential PET-OMat"}, "values": {"magnetic_order": "antiferromagnetic", "kind_of_order_is_decided_in_this_method": true, "net_moment_μB_per_formula_unit": 0.0, "site_moments_μB": {"Mn1": [4.47, -4.47], "Mn2": [4.44, -4.44]}, "list_of_orders": [{"order": "the ground state's order (spins opposed in all of the Mn1–Mn2 pairs at 3.14 Å and all of the Mn2–Mn2 pairs at 5.00 Å)", "energy_meV_per_magnetic_atom": -30}, {"order": "spins opposed in all of the Mn1–Mn2 pairs at 3.14 Å and 2/3 of the Mn2–Mn2 pairs at 5.00 Å", "energy_meV_per_magnetic_atom": -26}, {"order": "spins opposed in half of the Mn1–Mn2 pairs at 3.14 Å and all of the Mn2–Mn2 pairs at 5.00 Å", "energy_meV_per_magnetic_atom": -23}, {"order": "parallel spins", "energy_meV_per_magnetic_atom": 0}]}, "ground_state": {"method": "r²SCAN+U+rVV10", "program": "dft", "energy_above_hull_meV_per_atom": 2}, "notes_on_the_results": {"notes": ["By their coarse meshes of k-points, the list's energies can be several meV off.", "Spins are opposed in all of the Mn1–Mn2 pairs at 3.12 Å. The spins form alternating (001) layers, 2.8 to 3.1 Å apart. The pairs that Cl bridges at over 140° are Mn–Cl–Mn at 5.00 Å (180°), all opposed.", "This is the lowest state found from 11 collinear starts. The list's distances and energies, per Mn, are from rougher runs with fewer k-points, on the structure relaxed from parallel spins. With the two compared states relaxed and with the full k-points, this state lies 31 meV per Mn below parallel spins. The list leaves out further states, from −21 up."]}}